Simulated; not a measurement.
{"formula": "Sr2GaZrS5", "space_group": "Cmc2_1", "property": "magnetic moments under pressure", "method": {"name": "r²SCAN, from cells of slightly less and more volume with the shape and atoms relaxed, at 0 K", "program": "dft", "known_error": "In our tests of r²SCAN on three strongly magnetic metals, the net moment's fall with pressure was within 12% of the measured one in two of them, but three times too small in YFe₂, and in 29 crystals whose d ln m/d ln V was 1 or more, another meta-GGA found no magnetic order in half, and typically differed by a factor of two in the rest."}, "caution": "The crystal's structure or ground state is in some doubt; see the notes after the results.", "values": {"log_moment_slope_with_log_volume": 2.34, "hydrostatic_bulk_modulus_GPa": 51.5}, "structure": {"cell": {"a": 3.882, "b": 17.343, "c": 12.297}, "sites": [["Sr", "4a", 0, 0.1176, 0], ["Sr", "4a", 0, 0.1335, 0.3716], ["Ga", "4a", 0, 0.4444, 0.2512], ["Zr", "4a", 0, 0.2097, 0.6633], ["S", "4a", 0, 0.0491, 0.6476], ["S", "4a", 0, 0.2921, 0.0221], ["S", "4a", 0, 0.3148, 0.3127], ["S", "4a", 0, 0.3522, 0.6812], ["S", "4a", 0, 0.4969, 0.9114]], "relaxed_in": "r²SCAN", "starting_structure": "a calculated one from the Alexandria database"}, "ground_state": {"method": "r²SCAN", "program": "dft", "energy_above_hull_meV_per_atom": 73, "magnetic_order": "antiferromagnetic"}, "notes_on_the_results": {"notes": ["With 2% less and more volume (steps of 0.02 in ln V), and the shape and atoms relaxed, in the same magnetic order, the pressure changes by +1.08 and −0.98 GPa, which is a bulk modulus of 51.5 GPa. Each 1% of volume changes a by 0.24%, b by 0.41% and c by 0.35%.", "The integral of the spin density's size, which is 0.05 μB per atom, changes by −4.85% when squeezed and by +4.50% when stretched, so d ln m/d ln V is 2.34.", "The remaining notes are on the crystal's structure and ground state.", "Only some starts reach its moments, and DFT often gives such a metal moments that the real one lacks, so this one's may not be real."]}, "run_times": {"this_property": ["r²SCAN relaxation in a fixed cell, 9 runs (36 atoms, 120 k-points, spin-polarised): from 4.5 min to 9.0 min (both of those: 6 steps) on 16 vCPUs, summing to 60 min."]}}